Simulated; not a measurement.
{"formula": "Ca2Ga2SiO6(OH)2", "space_group": "I-42m", "property": "elastic stiffness", "method": {"name": "r²SCAN, from the stresses under strains of about 1% with the atoms relaxed, at 0 K", "program": "dft", "known_error": "In our tests of r²SCAN on semiconductors and insulators without moments, the bulk modulus was typically 6% from the measured one (167 crystals), and the shear modulus 4%, mostly too high (57)."}, "notes": ["The constants are the independent ones, in Voigt's notation, with x along a and y in the plane of a and b.", "The first three moduli are a polycrystal's, as Hill's means of Reuss's and Voigt's bounds, and they give the sound speeds and the Debye temperature. The hydrostatic bulk modulus is a single crystal's, in the limit of zero pressure. The minimum conductivity is Cahill's estimate of what vibrations alone would carry in the same solid fully disordered, at high temperature, and isn't the crystal's.", "An elastically stable crystal can still have unstable vibrations.", "The remaining notes are on the crystal's structure and ground state.", "The gap in r²SCAN is typically 20 to 30% too narrow, by our tests."], "values": {"bulk_modulus_GPa": 95.7, "shear_modulus_GPa": 43.6, "young_modulus_GPa": 114, "poisson_ratio": 0.3, "elastically_stable": true, "elastic_constants_GPa": {"C11": 152, "C12": 63.3, "C13": 71.2, "C33": 146, "C44": 48.0, "C66": 41.7}, "density_g_per_cm3": 3.53, "hydrostatic_bulk_modulus_GPa": 95.7, "bulk_modulus_bounds_GPa": [95.7, 95.7], "shear_modulus_bounds_GPa": [43.4, 43.8], "universal_anisotropy_index": 0.05, "bulk_over_shear_modulus": 2.19, "young_moduli_along_x_y_z_GPa": [110, 110, 99.4], "linear_compressibilities_along_x_y_z_per_TPa": [3.52, 3.52, 3.4], "longitudinal_sound_speed_km_per_s": 6.61, "transverse_sound_speed_km_per_s": 3.52, "mean_sound_speed_km_per_s": 3.93, "debye_temperature_K": 513, "minimum_lattice_thermal_conductivity_W_per_m_K": 1.5}, "structure": {"cell": {"a": 8.935, "c": 8.91}, "sites": [["Ca", "8i", 0.1399, 0.1399, 0.3576], ["Ga", "8f", 0.2559, 0, 0], ["H", "8i", 0.1845, 0.1845, 0.6591], ["Si", "4d", 0, 0.5, 0.25], ["O", "8i", 0.1145, 0.1145, 0.6172], ["O", "8i", 0.1497, 0.1497, 0.0896], ["O", "16j", 0.0867, 0.3763, 0.8536]], "relaxed_in": "r²SCAN", "starting_structure": "a calculated one from the Materials Project"}, "ground_state": {"method": "r²SCAN", "program": "dft", "energy_above_hull_meV_per_atom": 0, "magnetic_order": "none"}, "notes_on_the_results": {"notes": ["The remaining notes are on the crystal's structure and ground state.", "The crystal's relaxation began in space group I-4 with 30 atoms in the primitive cell, and ended within 0.03 Å of the higher symmetry of space group I-42m."]}, "run_times": {"this_property": ["r²SCAN relaxation in a fixed cell for the elastic constants, 5 runs (30 atoms, 4×4×4 k-mesh): from 15 s (1 step) to 3.2 min (6 steps) on 16 vCPUs (AMD EPYC), summing to 5.3 min."]}}